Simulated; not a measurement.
{"formula": "La2YIn", "space_group": "P4/mmm", "property": "Bader charges", "method": {"name": "r²SCAN, with Bader's analysis of the density", "program": "our DFT code", "known_error": "In our tests on over 100 crystals, our DFT code's and VASP's mean charges of an element differed by 0.01 e in the median, and by about 0.3 e at most, in perchlorates, where our DFT code's match a calculation with all the electrons."}, "notes": ["A Bader charge is not an oxidation state: in a salt it's usually smaller, and in an alloy it also counts how the atoms share the space.", "Our own script averages the atoms' charges, and gives any maximum of the density on a bond between two like atoms of a non-metal or metalloid to those atoms.", "Electrons between the atoms, as in an electride, count as an atom's unless the density has a maximum there."], "values": {"mean_charges_e": {"La": 0.49, "Y": 0.95, "In": -1.92}, "mean_basin_volumes_Å3": {"La": 30.0, "Y": 23.2, "In": 42.0}}, "structure": {"cell": {"a": 4.894, "c": 5.224}, "sites": [["La", "2e", 0, 0.5, 0.5], ["Y", "1a", 0, 0, 0], ["In", "1c", 0.5, 0.5, 0]], "relaxed_in": "r²SCAN", "starting_structure": "a calculated one from the Alexandria database"}, "ground_state": {"method": "r²SCAN", "program": "our DFT code", "energy_above_hull_meV_per_atom": 26, "magnetic_order": "none"}, "run_times": {"this_property": ["Our DFT code, r²SCAN single point with Bader charges (4 atoms, 1,694 k-points): 21 s on 4 vCPUs (AMD EPYC)."]}}